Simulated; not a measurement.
{"formula": "Zn2SnSiN4", "space_group": "Pmn2_1", "property": "band gap", "method": {"name": "HSE06, without phonons or spin–orbit coupling, but for the values that name the coupling", "program": "dft", "known_error": "In our tests on 150 semiconductors to which it gave 1 to 4 eV, HSE06 missed the measured gap by 0.3 eV on average, and was up to about 1 eV too narrow in ionic ones."}, "notes": ["The change that spin–orbit coupling makes to the gap is from HSE06 made self-consistent with it."], "structure": {"cell": {"a": 6.348, "b": 5.623, "c": 5.256}, "sites": [["Zn", "4b", 0.2486, 0.1654, 0], ["Sn", "2a", 0, 0.347, 0.5001], ["Si", "2a", 0, 0.6733, 0.0013], ["N", "2a", 0, 0.3771, 0.8934], ["N", "2a", 0, 0.6765, 0.3331], ["N", "4b", 0.2246, 0.8224, 0.8881]], "relaxed_in": "r²SCAN", "starting_structure": "a calculated one from the Alexandria database"}, "values": {"band_gap_eV": 2.56, "gap_type": "direct", "valence_top_at": "Γ", "conduction_bottom_at": "Γ", "least_direct_gap_eV": 2.56, "band_gap_with_spin_orbit_eV": 2.56, "least_direct_gap_with_spin_orbit_eV": 2.56}, "ground_state": {"method": "r²SCAN", "program": "dft", "energy_above_hull_meV_per_atom": 21, "band_gap_eV": 1.6, "band_gap_with_spin_orbit_eV": 1.6, "magnetic_order": "none"}, "run_times": {"this_property": ["HSE06 single point with band energies, 2 runs (16 atoms): 14 s (24 k-points, bands at 1 k-point) and 25 s (54 k-points, bands at 3 k-points) on 16 vCPUs (AMD EPYC).", "HSE06+SOC single point with band energies (16 atoms, 24 k-points, bands at 1 k-point): 95 s on 16 vCPUs (AMD EPYC).", "Together these used 36 vCPU-minutes."]}}